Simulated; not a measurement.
{"material": "ZrN on CdTe(001)", "family": "semiconductors under one contact", "design": {"semiconductor": "CdTe", "face": "(001)", "contact": "ZrN"}, "name": "ZrN on CdTe(001)", "semiconductor": "CdTe", "semiconductor_face": "(001)", "contact": "ZrN", "contact_structure": "rock salt", "contact_space_group": "Fm-3m", "spin": "none, so any magnetic order is left out", "terminating_element": null, "segregated_element": null, "method": "Periodic cells of alternating semiconductor and contact, each with two interfaces and its own orientation of the contact, which takes the strain. The learned potential PET-MAD chose each cell's endings and arrangement. Our DFT code then relaxed all but the semiconductor's middle in r²SCAN (PAW, 480 eV). A barrier joins r²SCAN's Fermi level to the bulk's HSE06 band edges through the electrostatic potential in that middle, with spin–orbit coupling in the valence edge. It and the interface energy are means of the cell's two interfaces. The interface energy is against the bulk semiconductor and the strained contact, whose strain energy is the learned potential's, at the chemical potentials given, which are in the middle of any range that is left free, and against the pure element for any added atoms. That with no reservoir has each cell at the potentials that favour it least, of those that the two crystals allow. A relaxation has settled once its forces are under 0.12 eV/Å and the next step promises under 0.03 eV, or once they are under 0.35 eV/Å and two steps have gained under 0.03 eV.", "check_against_measurements": {"summary": "The calculated electron barriers were compared with 84 published values, for cleanly laid metals and a few silicides on 16 semiconductors, and their difference between two semiconductors under one contact was 0.42 eV off (root mean square), or 0.38 eV without two partly finished cases. Diamond, SiC, GaN and ZnO were then set aside, as their barriers had been 0.6 to 1.2 eV off in separate checks of changing the contact, and on the other eleven it was 0.30 eV off, against 0.58 eV for predicting none, with barriers that were 0.16 eV too low on average, and nearly 0.4 eV on ZnS, ZnTe and CdTe. The difference between two contacts on one III–V crystal was worse than predicting none, and so was that between two nitrides or other such compounds on Si or Ge. On Ge, counting a later comparison, six of the seven contacts that were calculated under 0.35 eV measure 0.49 to 0.60. The ordered alloys, InAs, GaSb, AlSb, AlP, BP, BAs, BeTe, CdSe, the polar faces of CdS, compound contacts on any of these but Si and Ge, hole barriers, interface energies and the effect of changing the face are unchecked.", "properties": {"electron barrier": {"bar": "missed, with an error in a change of 0.42 eV, against a bar of 0.40 and 1.50 for predicting no change, once two partly finished cases are counted", "least_change_taken_as_resolved": "0.45 eV"}}, "failed": {"a barrier's change between two contacts on one III–V crystal": "an error in a change of 0.22 eV, against a bar of 0.40 and 0.17 for predicting no change", "a barrier's change between two nitrides or other such compounds on Si or Ge": "an error in a change of 0.36 eV, against a bar of 0.40 and 0.26 for predicting no change"}}, "notes": ["with one cell, the barrier is that of the arrangement found, and another search could give a different one", "every interface is clean and at 0 K; the search lets the outer 3 to 4 Å of each crystal mix, which for a reactive metal can take up most or all of the contact, as that may be only 11 Å thick", "the search is short and can miss the lowest arrangement, and the barriers have no image lowering or band bending", "the k-mesh is shifted to leave out the zone's centre, so states at a band's very edge aren't sampled; a negative barrier means that the Fermi level lies in the band, and its size is rough", "VASP supplied the band edges' small steps from the k-mesh to the true extrema, and the spin–orbit shift"], "caution": "Some of these results are doubtful; see the notes after them.", "electron_barrier_eV": 0.86, "hole_barrier_eV": 0.38, "hse06_band_gap_eV": 1.24, "interface_energy_J_per_m2": 1.04, "interface_energy_with_no_reservoir_J_per_m2": 1.26, "values_are": "means over the cells", "cells_without_a_result": 0, "barrier_standard_error_eV": 0.14, "barrier_standard_error_is": "from the 0.14 eV by which such a contact's cells usually scatter", "chemical_potentials_against_the_elements_eV": {"Cd": -0.57, "Te": -0.57, "Zr": -1.94, "N": -1.94}, "cells": [{"contact_face": "(100)", "contact_strains_percent": [1.2, 1.2], "area_angstrom2": 43.0, "formula": "Cd12N24Te14Zr24", "electron_barrier_eV": 0.86, "hole_barrier_eV": 0.38, "interface_energy_J_per_m2": 1.04, "k_mesh": [4, 4, 1], "largest_force_eV_per_angstrom": 0.058, "relaxation_settled": true, "thickest_mixed_layer_angstrom": 0.0, "contact_atoms": 48, "contact_atoms_over_3.6_angstrom_from_the_semiconductors": 44, "structure_from_the_learned_potential": {"lattice_angstrom": [[4.639, 4.639, 0.0], [-4.639, 4.639, 0.0], [-0.02, -2.223, 36.936]], "species": ["N", "N", "N", "N", "Zr", "Zr", "Zr", "Zr", "Zr", "Zr", "N", "N", "N", "N", "Zr", "Zr", "Te", "Te", "Cd", "Cd", "Te", "Te", "Cd", "Cd", "Te", "Te", "Cd", "Cd", "Te", "Te", "Cd", "Cd", "Te", "Te", "Cd", "Cd", "Te", "Te", "Cd", "Cd", "Te", "Te", "Zr", "Zr", "N", "N", "N", "N", "Zr", "Zr", "Zr", "Zr", "Zr", "Zr", "N", "N", "N", "N", "N", "N", "N", "N", "Zr", "Zr", "Zr", "Zr", "N", "N", "N", "N", "Zr", "Zr", "Zr", "Zr"], "cartesian_positions_angstrom": [[-2.272, 4.616, -16.608], [2.367, 4.616, -16.608], [0.047, 6.935, -16.588], [0.047, 2.295, -16.588], [-2.274, 2.296, -16.684], [-2.274, 6.936, -16.684], [0.045, 4.616, -16.677], [-4.594, 4.616, -16.677], [0.047, 2.293, -14.43], [0.047, 6.934, -14.43], [-2.269, 6.937, -14.445], [-2.269, 2.298, -14.445], [0.045, 4.616, -14.406], [-4.594, 4.616, -14.407], [2.367, 4.614, -14.305], [-2.27, 4.614, -14.305], [2.337, 4.657, -11.452], [-2.302, 4.657, -11.452], [0.016, 0.003, -9.835], [0.016, 4.642, -9.835], [0.014, 2.324, -8.19], [0.014, 6.963, -8.19], [-2.303, 2.319, -6.559], [2.336, 2.319, -6.559], [-2.32, 4.639, -4.92], [2.32, 4.639, -4.92], [4.639, 4.639, -3.28], [0.0, 4.639, -3.28], [0.0, 2.32, -1.64], [0.0, 6.959, -1.64], [2.32, 6.959, 0.0], [2.32, 2.32, 0.0], [-2.32, 4.639, 1.64], [2.32, 4.639, 1.64], [4.639, 4.639, 3.28], [0.0, 4.639, 3.28], [0.0, 2.32, 4.92], [0.0, 6.959, 4.92], [2.32, 6.941, 6.563], [2.32, 2.302, 6.563], [-2.311, 4.625, 8.177], [2.331, 4.625, 8.178], [2.339, 4.71, 11.032], [-2.297, 4.71, 11.032], [-2.298, 2.383, 11.13], [2.341, 2.383, 11.13], [0.019, 4.714, 11.168], [0.019, 0.075, 11.169], [0.02, 2.391, 11.156], [0.02, 7.032, 11.156], [2.339, 2.39, 13.404], [-2.3, 2.39, 13.404], [0.02, 0.073, 13.409], [0.02, 4.712, 13.409], [0.021, 2.391, 13.315], [0.021, 7.03, 13.315], [-2.298, 4.709, 13.334], [2.341, 4.709, 13.334], [-2.296, 2.391, 15.701], [0.023, 0.071, 15.712], [0.023, 4.71, 15.712], [2.343, 2.391, 15.701], [0.022, 2.391, 15.671], [-2.297, 4.711, 15.692], [2.342, 4.711, 15.692], [0.022, 7.031, 15.671], [2.344, 4.711, 17.958], [0.025, 7.031, 17.954], [0.025, 2.392, 17.954], [-2.295, 4.711, 17.958], [0.024, 0.073, 17.992], [-2.295, 2.393, 17.97], [2.344, 2.393, 17.97], [0.024, 4.712, 17.992]]}, "structure_relaxed_in_r2scan": {"lattice_angstrom": [[4.639, 4.639, 0.0], [-4.639, 4.639, 0.0], [-0.028, -2.228, 36.872]], "species": ["N", "N", "N", "N", "Zr", "Zr", "Zr", "Zr", "Zr", "Zr", "N", "N", "N", "N", "Zr", "Zr", "Te", "Te", "Cd", "Cd", "Te", "Te", "Cd", "Cd", "Te", "Te", "Cd", "Cd", "Te", "Te", "Cd", "Cd", "Te", "Te", "Cd", "Cd", "Te", "Te", "Cd", "Cd", "Te", "Te", "Zr", "Zr", "N", "N", "N", "N", "Zr", "Zr", "Zr", "Zr", "Zr", "Zr", "N", "N", "N", "N", "N", "N", "N", "N", "Zr", "Zr", "Zr", "Zr", "N", "N", "N", "N", "Zr", "Zr", "Zr", "Zr"], "cartesian_positions_angstrom": [[-2.271, 4.624, -16.6], [2.368, 4.624, -16.6], [0.048, 6.945, -16.579], [0.048, 2.306, -16.579], [-2.272, 2.305, -16.692], [-2.272, 6.944, -16.692], [0.048, 4.625, -16.674], [-4.591, 4.625, -16.674], [0.048, 2.306, -14.444], [0.048, 6.945, -14.444], [-2.269, 6.947, -14.472], [-2.269, 2.308, -14.472], [0.044, 4.623, -14.431], [-4.595, 4.623, -14.431], [2.368, 4.624, -14.304], [-2.271, 4.624, -14.304], [2.333, 4.64, -11.45], [-2.306, 4.64, -11.45], [0.012, -0.001, -9.83], [0.012, 4.638, -9.83], [0.011, 2.319, -8.191], [0.011, 6.958, -8.191], [-2.309, 2.32, -6.555], [2.33, 2.32, -6.555], [-2.32, 4.639, -4.92], [2.32, 4.639, -4.92], [4.639, 4.639, -3.28], [0.0, 4.639, -3.28], [0.0, 2.32, -1.64], [0.0, 6.959, -1.64], [2.32, 6.959, 0.0], [2.32, 2.32, 0.0], [-2.32, 4.639, 1.64], [2.32, 4.639, 1.64], [4.639, 4.639, 3.28], [0.0, 4.639, 3.28], [0.0, 2.32, 4.92], [0.0, 6.959, 4.92], [2.319, 6.951, 6.561], [2.319, 2.312, 6.561], [-2.31, 4.636, 8.185], [2.331, 4.636, 8.185], [2.338, 4.715, 11.041], [-2.3, 4.715, 11.041], [-2.3, 2.387, 11.172], [2.339, 2.387, 11.172], [0.017, 4.72, 11.205], [0.017, 0.08, 11.205], [0.019, 2.394, 11.188], [0.018, 7.035, 11.188], [2.338, 2.394, 13.433], [-2.301, 2.394, 13.433], [0.02, 0.075, 13.413], [0.02, 4.714, 13.413], [0.019, 2.394, 13.329], [0.019, 7.033, 13.329], [-2.3, 4.715, 13.336], [2.339, 4.715, 13.336], [-2.3, 2.394, 15.683], [0.018, 0.077, 15.69], [0.018, 4.716, 15.69], [2.34, 2.394, 15.683], [0.02, 2.396, 15.658], [-2.3, 4.714, 15.704], [2.338, 4.714, 15.704], [0.02, 7.035, 15.658], [2.34, 4.717, 17.93], [0.019, 7.033, 17.923], [0.019, 2.394, 17.923], [-2.299, 4.717, 17.93], [0.02, 0.076, 17.956], [-2.3, 2.396, 17.91], [2.339, 2.396, 17.91], [0.02, 4.715, 17.956]]}}], "notes_on_the_results": {"notes": ["in cell 1 the two interfaces together are rich in the semiconductor's anions, as the search could choose among a face's endings and add atoms; a real contact with fewer to draw on could have another barrier", "the search could add or remove atoms at the chemical potentials given, as if from a reservoir, and the interface energy includes what that gained; had the two crystals been their only source, with pure elements left over, the same cells would give 1.26 J/m², or less if those elements reacted in turn", "the calculated gap is 0.2 to 0.4 eV narrower than the measured one"]}, "run_times": ["structure search with the learned potential PET-MAD (74 atoms): 413 s on 16 vCPUs (AMD EPYC).", "r²SCAN relaxation in our DFT code (74 atoms): 82 s on 16 vCPUs (AMD EPYC).", "r²SCAN single point in our DFT code (74 atoms): 136 s on 16 vCPUs (AMD EPYC)."]}